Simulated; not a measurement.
{"material": "amorphous Si₂Tb₂O₇ on InP", "family": "amorphous insulators on silicon, germanium and other cubic channels", "design": {"channel": "InP", "host": "Si", "guest": "Tb", "share": 0.5, "nitrogen": 0}, "what": "one periodic stack of amorphous Si₂Tb₂O₇ and InP(001), with two interfaces", "formula": "In48Tb26O103P40Si26", "method": "A stack is periodic, with two abrupt interfaces on InP(001), and has no native oxide, interlayer, hydrogen or fixed charge. Both of the channel's faces end in In. The insulator has just enough extra anions to take the electrons of the faces' cut bonds. The insulator was melted and quenched between the faces by the learned potential PET-MAD, with every mass set to 25 u, under restraints that keep the channel whole, its back bonds free of anions, the anions apart and the film unpolarised. Then r²SCAN relaxed it for up to about eight steps at one k-point, with the channel's inner planes held, and lined up the two sides by the potentials at their atoms. The insulator's edges are medians over 6 cells of the glass alone, which PET-MAD quenched and r²SCAN relaxed. They are from PBE0 with 1/ε∞ of exact exchange, in one snapshot of PET-MAD's zero-point and 300 K vibrations. The channel's edges are HSE06's at r²SCAN's lattice, with the valence edge raised as spin–orbit coupling raises r²SCAN's. The code is our DFT code, but for the channel's lattice and spin–orbit shift and the glass's ε∞, which are VASP's.", "check_against_measurements": {"summary": "This method failed its check, against internal photoemission from one group on 12 channels and photoemission from seven groups on silicon. Between channels, a change in the insulator's conduction edge over the channel's valence edge was 0.68 eV off (root mean square), where 0.5 was allowed and predicting no change gives 0.70. A change of insulator was 0.69 eV off for electrons, against 0.64, and 0.87 for holes, against 0.92. Without silica, both were about twice as far off as predicting no change. Against internal photoemission, the conduction edges of insulators other than silica lay 0.5 eV too low on silicon, on average, and 0.5 eV too high on germanium. Barriers for holes were 0.7 eV too high on average, and Al₂O₃'s and HfO₂'s on silicon 0.9 to 2.3 eV too high. Nine of the alloy channels weren't compared, SiGe among them. The channel's gap, which the barrier for electrons subtracts, is unchecked, as are the density, the permittivity and the bonds.", "properties": {}}, "known_limit": "Where our DFT code holds a lanthanide's 4f shell in the core, it uses pslibrary's PAW files with an added f projector. That projector was set by agreement with VASP, so a repeat in VASP isn't wholly independent.", "caveats": ["The potential feels no long-range field, and it sets where the ions near the interface end up, and so the interface's dipole. Melting eight pairs again in r²SCAN moved their mean barriers by up to 0.7 eV, and the standard errors leave that out.", "A stack has a gap if r²SCAN gives it over 0.3 eV at its one k-point. The others are averaged in, and the mean is unsound if they are the majority.", "The learned potential treated Tb as Y. DFT has Tb with its 4f shell in the core, so the edges leave out any 4f levels.", "By our own rule, a cell is partly crystallised if its cations' strongest Bragg peak is over half a perfect crystal's. Glassy ones have 0.15 to 0.4 of it, and some lie between.", "The hybrid's gaps of these glasses can miss those of real films by about 2 eV either way. Silica's is 9.9 eV against a measured 8.9 (Afanas'ev and Stesmans, 2000)."], "this_stack": {"electron_barrier_ev": 3.054, "hole_barrier_ev": 2.859, "r2scan_gap_at_one_k_point_ev": 1.788}, "mean_of_all_stacks": {"electron_barrier_ev": 3.261, "hole_barrier_ev": 2.652, "percent_with_a_gap": 100.0}, "partly_crystallised": false, "strongest_bragg_peak_of_the_cations": 0.19, "mean_atom_of_the_channel_faces": {"bonds_to_insulator_anions": 2.125, "bonds_to_insulator_cations": 0.125, "bonds_along_the_face": 0.0, "share_with_under_four_bonds": 0.062}, "largest_force_left_ev_angstrom": 0.018, "quench_ps": 13.8, "structure_from_learned_potential": {"lattice_angstrom": [[11.81, 0.0, 0.0], [0.0, 11.81, 0.0], [0.0, 0.0, 32.636]], "sites_fractional": [["In", 0.9903, 0.9663, 0.4566], ["In", 0.2824, 0.2814, 0.4533], ["In", 0.0001, 0.5307, 0.4618], ["In", 0.3024, 0.793, 0.4516], ["In", 0.5007, 0.0139, 0.4431], ["In", 0.7136, 0.2195, 0.4527], ["In", 0.5178, 0.5083, 0.4502], ["In", 0.7476, 0.769, 0.4468], ["P", 0.1229, 0.3887, 0.4167], ["P", 0.3655, 0.135, 0.4035], ["P", 0.1346, 0.8754, 0.4092], ["P", 0.3822, 0.6313, 0.409], ["P", 0.6351, 0.3756, 0.405], ["P", 0.8791, 0.1226, 0.4141], ["P", 0.6269, 0.8871, 0.4005], ["P", 0.8749, 0.6292, 0.4086], ["In", 0.0017, 0.255, 0.3669], ["In", 0.2477, 0.0022, 0.3607], ["In", 0.0041, 0.7512, 0.3629], ["In", 0.2499, 0.5033, 0.3647], ["In", 0.5029, 0.2553, 0.3613], ["In", 0.7605, 0.0096, 0.3609], ["In", 0.5026, 0.7521, 0.3608], ["In", 0.7558, 0.5031, 0.3614], ["P", 0.125, 0.125, 0.3166], ["P", 0.375, 0.375, 0.3166], ["P", 0.125, 0.625, 0.3166], ["P", 0.375, 0.875, 0.3166], ["P", 0.625, 0.125, 0.3166], ["P", 0.875, 0.375, 0.3166], ["P", 0.625, 0.625, 0.3166], ["P", 0.875, 0.875, 0.3166], ["In", 0.0, 0.0, 0.2714], ["In", 0.25, 0.25, 0.2714], ["In", 0.0, 0.5, 0.2714], ["In", 0.25, 0.75, 0.2714], ["In", 0.5, 0.0, 0.2714], ["In", 0.75, 0.25, 0.2714], ["In", 0.5, 0.5, 0.2714], ["In", 0.75, 0.75, 0.2714], ["P", 0.125, 0.375, 0.2262], ["P", 0.375, 0.125, 0.2262], ["P", 0.125, 0.875, 0.2262], ["P", 0.375, 0.625, 0.2262], ["P", 0.625, 0.375, 0.2262], ["P", 0.875, 0.125, 0.2262], ["P", 0.625, 0.875, 0.2262], ["P", 0.875, 0.625, 0.2262], ["In", 0.0, 0.25, 0.1809], ["In", 0.25, 0.0, 0.1809], ["In", 0.0, 0.75, 0.1809], ["In", 0.25, 0.5, 0.1809], ["In", 0.5, 0.25, 0.1809], ["In", 0.75, 0.0, 0.1809], ["In", 0.5, 0.75, 0.1809], ["In", 0.75, 0.5, 0.1809], ["P", 0.125, 0.125, 0.1357], ["P", 0.375, 0.375, 0.1357], ["P", 0.125, 0.625, 0.1357], ["P", 0.375, 0.875, 0.1357], ["P", 0.625, 0.125, 0.1357], ["P", 0.875, 0.375, 0.1357], ["P", 0.625, 0.625, 0.1357], ["P", 0.875, 0.875, 0.1357], ["In", 0.0007, 0.0006, 0.0895], ["In", 0.2513, 0.2506, 0.089], ["In", 0.9996, 0.4974, 0.0898], ["In", 0.2596, 0.7454, 0.0909], ["In", 0.5016, 0.9961, 0.0889], ["In", 0.7459, 0.2526, 0.0881], ["In", 0.5097, 0.4909, 0.0918], ["In", 0.7492, 0.7527, 0.0889], ["P", 0.1235, 0.3698, 0.04], ["P", 0.3697, 0.1173, 0.0408], ["P", 0.1314, 0.8691, 0.0482], ["P", 0.4038, 0.6299, 0.0484], ["P", 0.6052, 0.3594, 0.0421], ["P", 0.8792, 0.1316, 0.0458], ["P", 0.6314, 0.8807, 0.0405], ["P", 0.8714, 0.6183, 0.044], ["In", 0.999, 0.2369, 0.9915], ["In", 0.2203, 0.0113, 0.9985], ["In", 0.9905, 0.7605, 0.0055], ["In", 0.2468, 0.5245, 0.013], ["In", 0.5198, 0.1787, 0.9902], ["In", 0.7653, 0.0065, 0.9961], ["In", 0.5234, 0.7426, 0.9927], ["In", 0.7337, 0.4909, 0.0034], ["Tb", 0.4897, 0.879, 0.5422], ["O", 0.2543, 0.6628, 0.9006], ["O", 0.7625, 0.45, 0.8955], ["O", 0.5597, 0.4814, 0.7891], ["O", 0.1614, 0.7616, 0.6483], ["O", 0.0399, 0.4289, 0.8654], ["Tb", 0.9997, 0.9354, 0.9301], ["O", 0.6125, 0.3566, 0.5861], ["O", 0.519, 0.5277, 0.6323], ["Si", 0.7408, 0.9388, 0.8933], ["O", 0.4212, 0.3728, 0.4696], ["O", 0.2732, 0.9834, 0.9371], ["O", 0.6572, 0.8438, 0.7947], ["O", 0.0953, 0.8708, 0.7451], ["O", 0.4109, 0.9588, 0.877], ["O", 0.3222, 0.2146, 0.5108], ["Si", 0.4465, 0.4508, 0.763], ["Tb", 0.7538, 0.4167, 0.5499], ["O", 0.9046, 0.2533, 0.7332], ["O", 0.8702, 0.9199, 0.8756], ["Tb", 0.0157, 0.6296, 0.6472], ["Tb", 0.7648, 0.2552, 0.9239], ["O", 0.6178, 0.2763, 0.8864], ["Tb", 0.2437, 0.356, 0.8336], ["O", 0.989, 0.2796, 0.9268], ["O", 0.0588, 0.0816, 0.8997], ["O", 0.8845, 0.6474, 0.888], ["O", 0.8216, 0.6365, 0.6508], ["Tb", 0.2186, 0.0407, 0.8634], ["Tb", 0.6866, 0.3893, 0.8352], ["Tb", 0.1456, 0.9385, 0.6786], ["O", 0.0218, 0.9937, 0.5189], ["O", 0.629, 0.669, 0.477], ["Si", 0.3194, 0.1276, 0.5491], ["Tb", 0.9451, 0.4478, 0.7377], ["O", 0.9247, 0.4696, 0.5154], ["Si", 0.2208, 0.8945, 0.7629], ["Si", 0.3584, 0.6755, 0.7867], ["O", 0.0793, 0.8931, 0.8609], ["O", 0.2319, 0.5713, 0.5247], ["O", 0.1948, 0.1248, 0.5707], ["O", 0.8866, 0.8792, 0.9799], ["O", 0.4159, 0.1904, 0.7053], ["O", 0.9658, 0.8366, 0.6714], ["O", 0.0966, 0.5527, 0.949], ["O", 0.8267, 0.9906, 0.6475], ["Si", 0.8042, 0.1171, 0.6288], ["O", 0.4817, 0.6474, 0.8807], ["O", 0.5277, 0.0281, 0.7875], ["O", 0.9063, 0.3521, 0.5815], ["Tb", 0.3686, 0.1051, 0.7671], ["O", 0.3202, 0.8159, 0.5918], ["O", 0.5628, 0.6915, 0.7124], ["O", 0.4758, 0.4165, 0.7149], ["Tb", 0.9481, 0.4788, 0.9202], ["O", 0.0484, 0.6728, 0.4935], ["O", 0.3641, 0.3567, 0.7813], ["O", 0.6749, 0.8865, 0.5519], ["Tb", 0.2342, 0.451, 0.5746], ["O", 0.4613, 0.3143, 0.6442], ["Tb", 0.4219, 0.6136, 0.677], ["O", 0.0978, 0.3459, 0.5441], ["O", 0.884, 0.8383, 0.5923], ["O", 0.641, 0.6189, 0.9685], ["O", 0.2472, 0.9749, 0.8019], ["Si", 0.157, 0.6828, 0.5227], ["Si", 0.6122, 0.6213, 0.5239], ["O", 0.1246, 0.2241, 0.8538], ["O", 0.9067, 0.1947, 0.6525], ["Si", 0.8722, 0.6593, 0.8388], ["O", 0.5949, 0.9174, 0.7208], ["Tb", 0.8358, 0.9595, 0.5409], ["Tb", 0.5083, 0.2951, 0.5235], ["O", 0.7554, 0.0226, 0.76], ["O", 0.6818, 0.8126, 0.8973], ["O", 0.2245, 0.7979, 0.5083], ["Tb", 0.6809, 0.6231, 0.9029], ["Si", 0.9605, 0.8999, 0.8374], ["Si", 0.3522, 0.5933, 0.8743], ["O", 0.5693, 0.4928, 0.5138], ["O", 0.3998, 0.7878, 0.6639], ["O", 0.9917, 0.0507, 0.7086], ["O", 0.2771, 0.5946, 0.6196], ["O", 0.6443, 0.8117, 0.6496], ["Si", 0.3837, 0.8863, 0.6311], ["Si", 0.6318, 0.8028, 0.697], ["Tb", 0.8381, 0.1678, 0.7962], ["Si", 0.9955, 0.4322, 0.5564], ["O", 0.3056, 0.6145, 0.8264], ["O", 0.3803, 0.5747, 0.7518], ["Si", 0.6355, 0.958, 0.7674], ["Tb", 0.1633, 0.9367, 0.5565], ["O", 0.7637, 0.7663, 0.7183], ["Tb", 0.4973, 0.1192, 0.6355], ["Si", 0.4102, 0.9692, 0.9281], ["O", 0.0645, 0.4562, 0.6823], ["Si", 0.9306, 0.9104, 0.6317], ["O", 0.5364, 0.7019, 0.553], ["O", 0.1336, 0.73, 0.5716], ["O", 0.4328, 0.1652, 0.5747], ["O", 0.888, 0.1996, 0.8645], ["O", 0.277, 0.3729, 0.6874], ["Tb", 0.5364, 0.1416, 0.8538], ["Tb", 0.6425, 0.6548, 0.7729], ["Si", 0.174, 0.6649, 0.9413], ["O", 0.9459, 0.9948, 0.8022], ["Tb", 0.5361, 0.8366, 0.8507], ["O", 0.0974, 0.2358, 0.6924], ["Tb", 0.9119, 0.9052, 0.7405], ["O", 0.7669, 0.5461, 0.7302], ["O", 0.2605, 0.6682, 0.98], ["O", 0.9483, 0.5717, 0.8116], ["O", 0.4423, 0.8752, 0.4754], ["Si", 0.1473, 0.3507, 0.6707], ["O", 0.3333, 0.9957, 0.5365], ["O", 0.5794, 0.1287, 0.48], ["O", 0.0799, 0.4116, 0.7862], ["O", 0.1528, 0.3261, 0.6226], ["O", 0.8683, 0.3736, 0.8064], ["O", 0.909, 0.7808, 0.8172], ["O", 0.0871, 0.7733, 0.9472], ["O", 0.3499, 0.1722, 0.8324], ["O", 0.6755, 0.1493, 0.636], ["Tb", 0.0339, 0.2051, 0.5892], ["Si", 0.8212, 0.6432, 0.7006], ["Tb", 0.7118, 0.7446, 0.596], ["O", 0.067, 0.0737, 0.9806], ["O", 0.4789, 0.7268, 0.7989], ["O", 0.67, 0.2237, 0.8098], ["O", 0.737, 0.6253, 0.831], ["O", 0.4081, 0.4035, 0.5732], ["O", 0.4669, 0.86, 0.9496], ["Si", 0.0155, 0.2035, 0.8844], ["O", 0.2789, 0.7693, 0.7663], ["O", 0.7018, 0.2978, 0.5074], ["O", 0.4736, 0.091, 0.9361], ["Si", 0.5043, 0.4105, 0.6086], ["O", 0.3014, 0.9896, 0.6433], ["O", 0.8533, 0.1139, 0.5818], ["Si", 0.2309, 0.7186, 0.6087], ["O", 0.0447, 0.9821, 0.617], ["O", 0.7306, 0.6057, 0.5497], ["Si", 0.4046, 0.3189, 0.69], ["O", 0.6522, 0.9988, 0.8625], ["O", 0.955, 0.6309, 0.7125], ["O", 0.4919, 0.9441, 0.6093], ["O", 0.7737, 0.0219, 0.931], ["Si", 0.9698, 0.1818, 0.6982], ["O", 0.0428, 0.5292, 0.5873], ["O", 0.6865, 0.1744, 0.9793], ["O", 0.3377, 0.4578, 0.8778], ["O", 0.8473, 0.3871, 0.9711], ["O", 0.2796, 0.9735, 0.7274], ["Si", 0.9858, 0.4396, 0.8211], ["O", 0.8436, 0.8856, 0.4784]]}, "structure_after_r2scan": {"lattice_angstrom": [[11.81, 0.0, 0.0], [0.0, 11.81, 0.0], [0.0, 0.0, 32.636]], "sites_fractional": [["In", 0.9823, 0.9648, 0.457], ["In", 0.2759, 0.2762, 0.4541], ["In", 0.9926, 0.5246, 0.4626], ["In", 0.293, 0.7886, 0.4516], ["In", 0.4949, 0.0083, 0.443], ["In", 0.7063, 0.2147, 0.4532], ["In", 0.5124, 0.5008, 0.4505], ["In", 0.7406, 0.764, 0.4478], ["P", 0.1183, 0.3861, 0.4169], ["P", 0.3608, 0.132, 0.4037], ["P", 0.1286, 0.8744, 0.4096], ["P", 0.3781, 0.6277, 0.4096], ["P", 0.6322, 0.3722, 0.4051], ["P", 0.875, 0.1218, 0.4144], ["P", 0.6239, 0.8838, 0.4006], ["P", 0.8701, 0.6263, 0.4092], ["In", 0.9995, 0.2526, 0.3668], ["In", 0.2444, 0.9988, 0.3607], ["In", 0.0006, 0.748, 0.3634], ["In", 0.2475, 0.5006, 0.365], ["In", 0.4996, 0.252, 0.3616], ["In", 0.7583, 0.0071, 0.3613], ["In", 0.4991, 0.7484, 0.3612], ["In", 0.7529, 0.5003, 0.3615], ["P", 0.125, 0.125, 0.3166], ["P", 0.375, 0.375, 0.3166], ["P", 0.125, 0.625, 0.3166], ["P", 0.375, 0.875, 0.3166], ["P", 0.625, 0.125, 0.3166], ["P", 0.875, 0.375, 0.3166], ["P", 0.625, 0.625, 0.3166], ["P", 0.875, 0.875, 0.3166], ["In", 0.0, 0.0, 0.2714], ["In", 0.25, 0.25, 0.2714], ["In", 0.0, 0.5, 0.2714], ["In", 0.25, 0.75, 0.2714], ["In", 0.5, 0.0, 0.2714], ["In", 0.75, 0.25, 0.2714], ["In", 0.5, 0.5, 0.2714], ["In", 0.75, 0.75, 0.2714], ["P", 0.125, 0.375, 0.2262], ["P", 0.375, 0.125, 0.2262], ["P", 0.125, 0.875, 0.2262], ["P", 0.375, 0.625, 0.2262], ["P", 0.625, 0.375, 0.2262], ["P", 0.875, 0.125, 0.2262], ["P", 0.625, 0.875, 0.2262], ["P", 0.875, 0.625, 0.2262], ["In", 0.0, 0.25, 0.1809], ["In", 0.25, 0.0, 0.1809], ["In", 0.0, 0.75, 0.1809], ["In", 0.25, 0.5, 0.1809], ["In", 0.5, 0.25, 0.1809], ["In", 0.75, 0.0, 0.1809], ["In", 0.5, 0.75, 0.1809], ["In", 0.75, 0.5, 0.1809], ["P", 0.125, 0.125, 0.1357], ["P", 0.375, 0.375, 0.1357], ["P", 0.125, 0.625, 0.1357], ["P", 0.375, 0.875, 0.1357], ["P", 0.625, 0.125, 0.1357], ["P", 0.875, 0.375, 0.1357], ["P", 0.625, 0.625, 0.1357], ["P", 0.875, 0.875, 0.1357], ["In", 0.0007, 0.0004, 0.0895], ["In", 0.2523, 0.25, 0.0887], ["In", 0.0007, 0.495, 0.09], ["In", 0.2627, 0.7409, 0.0914], ["In", 0.5, 0.9967, 0.089], ["In", 0.745, 0.2535, 0.0882], ["In", 0.5086, 0.4903, 0.0915], ["In", 0.7485, 0.7529, 0.0894], ["P", 0.1218, 0.3672, 0.0397], ["P", 0.3681, 0.1153, 0.0398], ["P", 0.1349, 0.8669, 0.0498], ["P", 0.3967, 0.6222, 0.0471], ["P", 0.6019, 0.3559, 0.0417], ["P", 0.8751, 0.1295, 0.0461], ["P", 0.6246, 0.8757, 0.0416], ["P", 0.8699, 0.6161, 0.0456], ["In", 0.0018, 0.2277, 0.9933], ["In", 0.2178, 0.0046, 0.9984], ["In", 0.9933, 0.7572, 0.0093], ["In", 0.2361, 0.5247, 0.0084], ["In", 0.5171, 0.1768, 0.9884], ["In", 0.7587, 0.0005, 0.9988], ["In", 0.5123, 0.7407, 0.9937], ["In", 0.726, 0.4962, 0.0055], ["Tb", 0.478, 0.8704, 0.5419], ["O", 0.2458, 0.6606, 0.8998], ["O", 0.7558, 0.446, 0.8948], ["O", 0.5465, 0.4722, 0.7901], ["O", 0.1506, 0.7547, 0.6487], ["O", 0.0272, 0.4213, 0.8675], ["Tb", 0.9779, 0.9268, 0.9317], ["O", 0.6031, 0.3455, 0.588], ["O", 0.5074, 0.5165, 0.6339], ["Si", 0.7305, 0.9256, 0.8939], ["O", 0.4168, 0.3646, 0.4696], ["O", 0.2683, 0.9853, 0.9367], ["O", 0.6466, 0.8338, 0.795], ["O", 0.0844, 0.8622, 0.7462], ["O", 0.4028, 0.9534, 0.877], ["O", 0.3121, 0.2113, 0.5124], ["Si", 0.4337, 0.4404, 0.7641], ["Tb", 0.7436, 0.4099, 0.5515], ["O", 0.894, 0.2451, 0.7351], ["O", 0.8572, 0.9088, 0.874], ["Tb", 0.0061, 0.6208, 0.6481], ["Tb", 0.7599, 0.2653, 0.925], ["O", 0.6064, 0.277, 0.8878], ["Tb", 0.234, 0.3472, 0.8361], ["O", 0.9793, 0.2764, 0.9296], ["O", 0.0423, 0.0747, 0.9025], ["O", 0.8805, 0.6423, 0.8877], ["O", 0.8111, 0.6283, 0.6513], ["Tb", 0.2049, 0.0339, 0.866], ["Tb", 0.6756, 0.3814, 0.8353], ["Tb", 0.137, 0.93, 0.6803], ["O", 0.0127, 0.9916, 0.5195], ["O", 0.6217, 0.6616, 0.4775], ["Si", 0.3102, 0.121, 0.5498], ["Tb", 0.935, 0.4412, 0.7397], ["O", 0.9159, 0.4619, 0.5158], ["Si", 0.2089, 0.8833, 0.7654], ["Si", 0.3455, 0.6621, 0.7885], ["O", 0.0677, 0.8866, 0.8615], ["O", 0.2218, 0.5624, 0.525], ["O", 0.1875, 0.1174, 0.5726], ["O", 0.8848, 0.875, 0.9876], ["O", 0.3999, 0.1804, 0.7066], ["O", 0.956, 0.829, 0.6715], ["O", 0.104, 0.5475, 0.9523], ["O", 0.817, 0.9831, 0.6491], ["Si", 0.7921, 0.1101, 0.631], ["O", 0.4717, 0.6346, 0.882], ["O", 0.5162, 0.0153, 0.7895], ["O", 0.8971, 0.3437, 0.5821], ["Tb", 0.357, 0.0951, 0.7695], ["O", 0.3093, 0.8084, 0.5925], ["O", 0.5493, 0.6806, 0.7128], ["O", 0.4652, 0.4047, 0.7164], ["Tb", 0.9435, 0.4831, 0.9225], ["O", 0.0406, 0.6675, 0.4938], ["O", 0.352, 0.3465, 0.7826], ["O", 0.6638, 0.8803, 0.5512], ["Tb", 0.2251, 0.4408, 0.5751], ["O", 0.4484, 0.304, 0.6455], ["Tb", 0.4067, 0.6017, 0.678], ["O", 0.0874, 0.3365, 0.5447], ["O", 0.8738, 0.8356, 0.5923], ["O", 0.6306, 0.6179, 0.9694], ["O", 0.234, 0.9662, 0.8039], ["Si", 0.1492, 0.6756, 0.523], ["Si", 0.6039, 0.6139, 0.5244], ["O", 0.1128, 0.2161, 0.857], ["O", 0.8945, 0.1878, 0.6546], ["Si", 0.8642, 0.6509, 0.8386], ["O", 0.5809, 0.9067, 0.7217], ["Tb", 0.8239, 0.9581, 0.541], ["Tb", 0.5013, 0.2857, 0.5244], ["O", 0.7425, 0.0135, 0.7604], ["O", 0.6699, 0.8006, 0.8965], ["O", 0.2188, 0.7899, 0.5092], ["Tb", 0.6642, 0.6126, 0.9033], ["Si", 0.9506, 0.8908, 0.8371], ["Si", 0.3421, 0.5819, 0.8762], ["O", 0.5624, 0.4849, 0.5147], ["O", 0.3879, 0.7778, 0.6646], ["O", 0.9822, 0.0429, 0.7097], ["O", 0.2647, 0.5866, 0.6204], ["O", 0.6308, 0.8027, 0.6504], ["Si", 0.3744, 0.8767, 0.6319], ["Si", 0.6177, 0.7923, 0.6976], ["Tb", 0.8277, 0.1582, 0.7976], ["Si", 0.9857, 0.4234, 0.5568], ["O", 0.2979, 0.5932, 0.8275], ["O", 0.3669, 0.5637, 0.7526], ["Si", 0.6235, 0.948, 0.7679], ["Tb", 0.1525, 0.9298, 0.5571], ["O", 0.7498, 0.7562, 0.7185], ["Tb", 0.4834, 0.108, 0.6372], ["Si", 0.4046, 0.9686, 0.9276], ["O", 0.0545, 0.4499, 0.6837], ["Si", 0.9212, 0.9049, 0.6323], ["O", 0.5262, 0.6935, 0.5532], ["O", 0.1238, 0.7218, 0.5718], ["O", 0.4248, 0.1547, 0.5751], ["O", 0.8759, 0.1963, 0.8673], ["O", 0.2662, 0.3668, 0.6886], ["Tb", 0.5244, 0.1361, 0.8577], ["Tb", 0.6308, 0.6447, 0.7737], ["Si", 0.1706, 0.6672, 0.9416], ["O", 0.9354, 0.9868, 0.8024], ["Tb", 0.5254, 0.8308, 0.8504], ["O", 0.086, 0.2296, 0.6941], ["Tb", 0.8996, 0.8956, 0.7405], ["O", 0.7563, 0.5365, 0.7309], ["O", 0.259, 0.6786, 0.9793], ["O", 0.9388, 0.5607, 0.8116], ["O", 0.4344, 0.8693, 0.4746], ["Si", 0.1362, 0.3436, 0.672], ["O", 0.3212, 0.9899, 0.5355], ["O", 0.5733, 0.1221, 0.4804], ["O", 0.0707, 0.3994, 0.7886], ["O", 0.1417, 0.318, 0.624], ["O", 0.8585, 0.3634, 0.8078], ["O", 0.9029, 0.771, 0.8162], ["O", 0.0747, 0.7668, 0.947], ["O", 0.3367, 0.1654, 0.8348], ["O", 0.6631, 0.1397, 0.6388], ["Tb", 0.0233, 0.1956, 0.5903], ["Si", 0.8092, 0.6341, 0.7012], ["Tb", 0.7031, 0.7403, 0.5962], ["O", 0.0626, 0.0652, 0.9823], ["O", 0.4653, 0.7161, 0.7999], ["O", 0.6594, 0.2128, 0.8121], ["O", 0.7295, 0.6177, 0.8311], ["O", 0.3999, 0.3937, 0.5742], ["O", 0.4614, 0.8638, 0.9514], ["Si", 0.003, 0.1978, 0.8874], ["O", 0.2607, 0.7558, 0.7711], ["O", 0.6943, 0.2902, 0.5083], ["O", 0.4691, 0.0915, 0.9332], ["Si", 0.4943, 0.3991, 0.6101], ["O", 0.2951, 0.9816, 0.6452], ["O", 0.8406, 0.1086, 0.5839], ["Si", 0.22, 0.711, 0.6091], ["O", 0.0351, 0.9772, 0.618], ["O", 0.7219, 0.5995, 0.5504], ["Si", 0.3922, 0.3089, 0.6913], ["O", 0.6425, 0.9919, 0.865], ["O", 0.9426, 0.6248, 0.7135], ["O", 0.4819, 0.9334, 0.6095], ["O", 0.773, 0.9926, 0.9339], ["Si", 0.9589, 0.1741, 0.6998], ["O", 0.0321, 0.5203, 0.5879], ["O", 0.6835, 0.1656, 0.9769], ["O", 0.3243, 0.4481, 0.8832], ["O", 0.8347, 0.3986, 0.9704], ["O", 0.2724, 0.9583, 0.7299], ["Si", 0.9754, 0.429, 0.8228], ["O", 0.8358, 0.8837, 0.4782]]}, "definitions": "The barrier for holes is the channel's valence edge less the insulator's, and that for electrons is the insulator's conduction edge less the channel's. By our own rule, the glass's valence edge passes over one filled level for every 20 anions, which in oxides usually puts it 0.2 to 0.7 eV under the highest, and with nitrogen can put it further. Its conduction edge passes over up to as many empty levels that are spread over fewer than ten atoms.", "run_times": ["r²SCAN and HSE06 on the channel's crystal in our DFT code (8 atoms): 28 s on 16 vCPUs (AMD EPYC).", "melt, quench and vibrations of the glass with PET-MAD, 6 runs (110 atoms): 1,655 to 3,302 s each on 4 vCPUs (AMD EPYC).", "r²SCAN relaxation of the glass in our DFT code, 6 runs (110 atoms): 213 to 869 s each on 16 vCPUs (AMD EPYC, Intel Xeon).", "levels of the glass in our DFT code, once with HSE06 and twice with dielectric-dependent PBE0, 6 runs (110 atoms): 219 to 631 s each on 16 vCPUs (AMD EPYC, Intel Xeon).", "melt and quench of the insulator on the channel with PET-MAD, 10 runs (243 atoms): 1,167 to 7,077 s each on 16 vCPUs (AMD EPYC).", "r²SCAN relaxation of the stack in our DFT code, 10 runs (243 atoms): 232 to 1,166 s each on 16 vCPUs (Intel Xeon)."]}